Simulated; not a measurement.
{"formula": "RbLiBeTe2", "space_group": "I-4m2", "property": "effective masses", "method": {"name": "r²SCAN+rVV10 without spin–orbit coupling or phonons, as the bare bands' conductivity masses, averaged over each edge's carriers at 300 K", "program": "The DFT code and BoltzTraP2 26.3.1", "known_error": "In our tests against HSE06 with spin–orbit coupling, r²SCAN's mean masses were 8% off for the electrons of 12 semiconductors and 13% off for the holes of nine, which were mostly too light."}, "notes": ["A carrier's mass is the harmonic mean over directions.", "The distance to the next band is the least at one k-point, among the states within 0.1 eV of the edge.", "Spin–orbit coupling on its heavy atoms can change the masses markedly.", "Spin–orbit coupling splits a degenerate valence top, and can make the holes' density-of-states mass lighter.", "Coordinates of k are in the reciprocal axes of the conventional cell.", "The remaining notes are on the crystal's structure and ground state.", "The gap in r²SCAN+rVV10 is typically 20 to 30% too narrow, by our tests.", "With spin–orbit coupling a gap in r²SCAN+rVV10 is usually too narrow, so it needn't be nearer the real one than the gap without."], "values": {"electron_mass_mₑ": 0.39, "electron_masses_by_direction_mₑ": {"in the ab plane": 0.29, "along c": 1.0}, "electron_density_of_states_mass_mₑ": 0.43, "effective_density_of_conduction_states_at_300_K_per_cm3": 7e+18, "conduction_bottom_at": "zone-boundary point k = (0, 0, 1)", "distance_to_the_next_conduction_band_eV": 0.57, "hole_mass_mₑ": 0.77, "hole_masses_by_direction_mₑ": {"in the ab plane": 0.52, "along c": 27}, "hole_density_of_states_mass_mₑ": 4.7, "effective_density_of_valence_states_at_300_K_per_cm3": 2.6e+20, "valence_top_at": "Γ", "distance_to_the_next_valence_band_eV": 0.0}, "structure": {"cell": {"a": 4.25, "c": 14.922}, "sites": [["Rb", "2a", 0, 0, 0], ["Li", "2c", 0, 0.5, 0.25], ["Be", "2d", 0, 0.5, 0.75], ["Te", "4e", 0, 0, 0.3502]], "relaxed_in": "r²SCAN+rVV10", "starting_structure": "a calculated one, made by putting other elements into a structure from the Materials Project or the Crystallography Open Database and relaxing it with the learned potential PET-OMat"}, "ground_state": {"method": "r²SCAN+rVV10", "program": "dft", "energy_above_hull_meV_per_atom": 26, "magnetic_order": "none"}, "notes_on_the_results": {"notes": ["Two bands meet at the valence top, to within 5 meV."]}, "run_times": {"this_property": ["r²SCAN+rVV10 single point with band energies, 3 runs (5 atoms, 64 k-points): from 6 s (bands at 48 k-points) to 15 s (bands at 174 k-points) on 4 vCPUs (Intel Xeon), summing to 35 s.", "r²SCAN+rVV10 single point with band energies, 4 runs (5 atoms, 64 k-points): from 8 s (bands at 247 k-points) to 12 s (bands at 320 k-points) on 16 vCPUs (Intel Xeon), summing to 40 s.", "BoltzTraP2, band interpolation and Boltzmann transport (5 atoms, 5 bands, 694 irreducible k-points): 21 s on 4 vCPUs (AMD EPYC).", "Together these used 14 vCPU-minutes."]}}